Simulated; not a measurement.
{"formula": "CaTa2O6", "space_group": "C2/m", "property": "surface energy and band edges", "of": {"face": "(0 1 0)", "termination": "CaTa2O6, with CaTa2O6 at 1.91 Å beneath it as cut"}, "method": {"name": "r²SCAN on a slab, with HSE06 for the band edges that are marked so", "program": "dft", "known_error": "In our tests on ten faces, ionisation energies were on average 0.4 eV off in HSE06 and 0.8 in r²SCAN, and up to 1.1 and 1.7 too low (MgO), and seven faces' affinities 0.3 and 0.4 eV off on average, and up to 0.9 and 1.2; the surface energy is untested."}, "notes": ["The band edges are the crystal's own, and leave out the face's states in the gap.", "The cut breaks 6.2 Ca–O (2.41 Å) and 6.2 Ta–O (1.99 Å) bonds per nm², for the two new faces together.", "The slab is bare and stoichiometric. A learned potential (PET-OMat) chose its cut and starting positions, from which r²SCAN relaxed it, with its middle held. A reconstruction may have been missed.", "The values leave out spin–orbit coupling.", "The remaining notes are on the crystal's structure and ground state.", "In a wide-gap oxide of Ti, V, Nb, Ta, Mo or W, the gap in r²SCAN is typically 0 to 15% below the measured edge of absorption, by our tests."], "caution": "Some of these results are doubtful; see the notes after them.", "values": {"surface_energy_J_per_m2": 1.13, "ionisation_energy_eV": 7.1, "electron_affinity_eV": 2.35, "ionisation_energy_hse06_eV": 7.84, "electron_affinity_hse06_eV": 1.97, "gap_at_face_eV": 4.18, "filled_surface_states_above_valence_top_eV": 0.46, "empty_surface_states_below_conduction_bottom_eV": 0.12, "tensile_surface_stress_averaged_over_directions_N_per_m": 1.2, "outer_atoms_move_out_from_slab_middle_A": {"O": {"least": -0.01, "greatest": 0.28}, "Ca": -0.25, "Ta": -0.09}}, "structure": {"cell": {"a": 9.976, "b": 3.817, "c": 7.241, "beta": 116.1}, "sites": [["Ca", "2a", 0, 0, 0], ["Ta", "4i", 0.1785, 0, 0.626], ["O", "4i", 0.0158, 0, 0.6862], ["O", "4i", 0.2995, 0, 0.4336], ["O", "4i", 0.3369, 0, 0.8786]], "relaxed_in": "r²SCAN", "starting_structure": "a calculated one from the Alexandria database", "slab": {"atoms": 81, "thickness_A": 17.2, "surface_cell": {"a": 7.24, "b": 9.4, "gamma": 72.3}}}, "ground_state": {"method": "r²SCAN", "program": "dft", "energy_above_hull_meV_per_atom": 46, "magnetic_order": "none"}, "notes_on_the_results": {"notes": ["The surface stress isn't converged with thickness: a thinner slab gives 0.9 N/m.", "The remaining notes are on the crystal's structure and ground state.", "The crystal lies 46 meV per atom above another structure of this formula, a measured one (COD 9012587) in space group Pnma."]}, "run_times": {"this_property": ["The learned potential PET-OMat, first guess at the structure, which DFT may not use (9 atoms): 9 s on 4 vCPUs (AMD EPYC).", "The learned potential PET-OMat, screening and relaxations of candidate slabs, 3 runs (at most 128 atoms): from 60 s (1 face) to 4.6 min (13 faces) on 16 vCPUs (AMD EPYC), summing to 6.7 min.", "r²SCAN relaxation in a fixed cell, 6 runs (cell with vacuum): from 17 s (54 atoms, 6 k-points, 5 steps) to 45 s (45 atoms, 10 k-points, 7 steps) on 16 vCPUs, summing to 2.6 min.", "r²SCAN single point, 7 runs: from 12 s (9 atoms, 126 k-points) to 62 s (54 atoms, 4 k-points, cell with vacuum) on 4 vCPUs (Intel Xeon), summing to 3.6 min.", "r²SCAN single point, 5 runs (cell with vacuum): from 14 s (45 atoms, 18 k-points) to 27 s (54 atoms, 9 k-points) on 16 vCPUs, summing to 1.7 min.", "r²SCAN single point with band energies, 3 runs (cell with vacuum): from 45 s (45 atoms, 18 k-points, bands at 21 k-points) to 93 s (54 atoms, 12 k-points, bands at 29 k-points) on 16 vCPUs (Intel Xeon), summing to 3.6 min.", "r²SCAN single point with band energies, 2 runs (9 atoms, bands at 1 k-point): 7 s (50 k-points) and 7 s (81 k-points) on 4 vCPUs (Intel Xeon).", "HSE06 single point with band energies (9 atoms, 50 k-points, bands at 4 k-points): 11 s on 16 vCPUs (Intel Xeon).", "HSE06 single point, 3 runs (cell with vacuum): from 45 s (27 atoms, 8 k-points) to 2.1 min (54 atoms, 4 k-points) on 16 vCPUs (Intel Xeon), summing to 4.0 min.", "Together these used 5.3 vCPU-hours.", "These runs were for 3 cuts of its faces together."]}}